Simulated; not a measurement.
{"formula": "CuScSnS4", "space_group": "Imma", "property": "refractive index and optical absorption", "method": {"name": "r²SCAN by independent particles, moved to HSE06's gap, without excitons, local fields, phonons or spin–orbit coupling", "program": "dft", "known_error": "In our tests on 54 crystals with direct gaps over 1.2 eV, it missed the refractive index measured below the gap by 3% on average, while Abbe numbers were about a quarter too high, and absorption near the edge was often only half the measured."}, "notes": ["The onsets share the error of HSE06's gap. In our tests on 80 compounds of Cu or Ag, HSE06 missed the measured gap by 0.35 eV on average, and was usually too narrow.", "The remaining notes are on the crystal's structure and ground state.", "r²SCAN puts Cu's and Ag's filled d levels too high, so such a compound's gap is typically 0.6 to 1.1 eV too narrow, and can close."], "caution": "Some of these results are doubtful; see the notes after them.", "values": {"refractive_index_at_long_wavelengths": 3.0, "electronic_permittivity": 9.03, "refractive_index_at_589_nm": 3.52, "refractive_index_at_589_nm_by_polarisation": {"along a": 3.68, "along b": 3.46, "along c": 3.41}, "birefringence_at_long_wavelengths": 0.228, "birefringence_at_589_nm": 0.271, "abbe_number": null, "onset_of_direct_absorption_at_1_per_μm_eV": 0.87, "onset_above_band_gap_eV": 0.03, "onset_of_direct_absorption_at_10_per_μm_eV": 2.12, "direct_absorption_at_589_nm_per_μm": 8.1, "efficiency_of_an_ideal_solar_cell_0.5_μm_thick_by_direct_absorption_percent": 26.3}, "structure": {"cell": {"a": 7.334, "b": 7.448, "c": 10.45}, "sites": [["Cu", "4e", 0, 0.25, 0.6342], ["Sc", "4c", 0.25, 0.25, 0.25], ["Sn", "4a", 0, 0, 0], ["S", "8h", 0, 0.0084, 0.2461], ["S", "8i", 0.2463, 0.25, 0.0006]], "relaxed_in": "r²SCAN", "starting_structure": "a calculated one from the Alexandria database"}, "ground_state": {"method": "r²SCAN", "program": "dft", "energy_above_hull_meV_per_atom": 3, "magnetic_order": "none"}, "notes_on_the_results": {"notes": ["Every transition is moved up by 0.62 eV, which makes the least direct gap 0.84 eV, as in HSE06. That is also its band gap.", "The transition across r²SCAN's least direct gap, at Γ, is weak: its Kane energy 2|p|²/m is 0.60 eV, as a mean over polarisations (1.8 along a, 0.00 along b and 0.00 along c). The first transition at that point whose mean Kane energy is 1 eV or more lies 1.28 eV higher.", "Some polarisation reaches 1 per μm at 0.84 eV, and at 1.19 eV all of them do, a spread of 0.35 eV. By axis, it is first reached at 0.84 eV along a, 1.19 eV along b and 0.92 eV along c.", "Up to 8 eV, the mean ε₂, smoothed, has peaks of 1.9 at 1.1 eV, 7.1 at 3.8 eV, 8.8 at 5.4 eV and 9.5 at 7.0 eV.", "Light of 589 nm lies above the direct gap, so the index there is the real part of a complex one, which we haven't tested and which can change fast with the wavelength. The mean index doesn't rise from 656 nm to 486, where it is 3.23 and 3.21, so it has no Abbe number.", "Sunlight (AM1.5G) offers 52.4 mA/cm² above the band gap of 0.84 eV, of which a film 500 nm thick on a mirror, with no reflection at its front, absorbs 51.2. With only the radiative loss of a perfect absorber with that gap, a film's efficiency would be 26.3%. That is as uncertain as the absorption near the edge.", "The shift exceeds the gap that it corrects, so the strength of the absorption near the edge is uncertain."]}, "run_times": {"this_property": ["HSE06 single point with band energies, 2 runs (14 atoms, 4×4×4 k-mesh): 38 s (bands at 4 k-points) and 69 s (bands at 1 k-point) on 16 vCPUs (AMD EPYC).", "HSE06 single point (14 atoms, 4×4×4 k-mesh): 64 s on 16 vCPUs (AMD EPYC).", "r²SCAN single point with independent-particle optics, 2 runs (14 atoms, 5×5×5 k-mesh): 28 s (1 k-point for the optics, 28 empty bands) and 12 min (65 empty bands) on 4 vCPUs (AMD EPYC).", "Together these used 96 vCPU-minutes."]}}